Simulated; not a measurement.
{"formula": "HfSe1.125S1.875", "space_group": "P2_1/m", "property": "random alloy", "of": {"alloy": "Hf(Se1-xSx)3", "x": 0.625}, "method": {"name": "r²SCAN+rVV10 on a special quasirandom cell of 96 atoms, at 0 K and without the entropy of mixing; the gap is HSE06's without spin–orbit coupling, self-consistent on one k-point, plus what a dense mesh adds in the end members, and with degenerate band edges averaged", "program": "The DFT code, and icet 4.0 for the arrangement", "known_error": "In our tests on 150 semiconductors to which it gave 1 to 4 eV, HSE06 missed the measured gap by 0.3 eV on average, and was up to about 1 eV too narrow in ionic ones; in 15 alloys, mostly of tetrahedral semiconductors, its bowing was 0.2 eV off on average."}, "notes": ["The distances are means over each shared site's 1 or 4 nearest atoms.", "Se is spread evenly over 3 kinds of site, though real atoms may prefer one.", "The formation energy is relative to hcp Hf, orthorhombic S₈ and trigonal Se.", "Coordinates of k are in the reciprocal axes of the conventional cell."], "structure": {"cell": {"a": 5.215, "b": 3.643, "c": 9.245, "beta": 97.72}, "sites": [["Hf", "2e", 0.2136, 0.25, 0.3459], [{"Se": 0.375, "S": 0.625}, "2e", 0.0383, 0.25, 0.8249], [{"Se": 0.375, "S": 0.625}, "2e", 0.6209, 0.25, 0.8278], [{"Se": 0.375, "S": 0.625}, "2e", 0.7372, 0.25, 0.4473]], "relaxed_in": "r²SCAN+rVV10", "starting_structure": "one between the relaxed HfSe3 and HfS3, both begun in the structure of HfSe3, which is a calculated one from the Materials Project"}, "values": {"band_gap_eV": 1.69, "band_gap_with_spin_orbit_eV": 1.66, "gap_type": "indirect", "valence_top_at": "near k = (0.12, 0, 0.02)", "conduction_bottom_at": "zone-boundary point k = (0, 0, 0.5)", "least_direct_gap_eV": 1.77, "gaps_to_the_conduction_edge_at_other_points_eV": {"zone-boundary point k = (0.5, 0, 0)": 1.72, "zone-boundary point k = (0.5, 0, −0.5)": 1.75}, "bowing_at_this_x_eV": 0.31, "end_members_gaps_in_this_structure_eV": {"HfSe3": 0.94, "HfS3": 2.01}, "mixing_energy_meV_per_atom": 10.1, "interaction_parameter_eV_per_shared_site": 0.058, "formation_energy_eV_per_atom": -1.3, "density_g_per_cm3": 6.25, "volume_Å3_per_atom": 21.75, "volume_above_vegards_law_percent": 0.7, "mean_nearest_neighbour_distances_Å": {"Hf–Se": 2.74, "Hf–S": 2.67, "Se–Se": 2.35, "Se–S": 2.22, "S–S": 2.08}}, "ground_state": {"method": "r²SCAN+rVV10", "program": "dft", "energy_above_hull_meV_per_atom": 44}, "notes_on_the_results": {"notes": ["The gap with spin–orbit coupling is HSE06's, less the 0.03 eV that the coupling takes from r²SCAN+rVV10's gap in this cell.", "The bowing is of the gap from near k = (0.12, 0, 0.02) to zone-boundary point k = (0, 0, 0.5), which is 1.35 eV in HfSe3 and 2.01 in HfS3.", "Among measured and predicted phases the hull is of HfS2 (P-3m1), Se and HfSe2S (P2_1/m), and lies 34 meV per atom below the end members in this structure, from which the mixing energy is taken.", "The structure is the supercell's average, in HfSe3's symmetry, and the atoms lie up to 0.18 Å from its sites. A learned potential took the relaxation's first steps, and DFT finished it."]}, "run_times": {"this_property": ["r²SCAN+rVV10 single point, 3 runs (8 atoms): from 8 s (48 k-points, spin-polarised) to 10 s (256 k-points) on 4 vCPUs (AMD EPYC), summing to 26 s.", "r²SCAN+rVV10 relaxation, 2 runs (8 atoms): 28 s (210 k-points, 5 steps) and 60 s (96 k-points, 7 steps) on 4 vCPUs.", "r²SCAN+rVV10 single point with band energies (8 atoms, 126 k-points, bands at 191 k-points): 6 s on 16 vCPUs (AMD EPYC).", "r²SCAN+rVV10 single point with band energies, 2 runs (8 atoms, 126 k-points): 13 s (bands at 24 k-points) and 13 s (bands at 19 k-points) on 4 vCPUs (AMD EPYC).", "r²SCAN+rVV10+SOC single point with band energies, 2 runs (8 atoms, 72 k-points): 7 s (bands at 14 k-points) and 21 s (with a search for the band edges over many further k-points) on 16 vCPUs.", "The learned potential PET-MAD, first guess at the structure, which DFT may not use (8 atoms): 13 s on 4 vCPUs (AMD EPYC).", "r²SCAN+rVV10 single point, 4 runs (8 atoms): from 11 s to 16 s (both of those: 96 k-points) on 4 vCPUs (AMD EPYC), summing to 52 s.", "r²SCAN+rVV10 relaxation, 3 runs (8 atoms): from 12 s (60 k-points, 4 steps) to 19 s (60 k-points, 8 steps) on 4 vCPUs (AMD EPYC), summing to 48 s.", "r²SCAN+rVV10 relaxation, 2 runs: 10 s (8 atoms, 252 k-points, 3 steps) and 2.3 min (96 atoms, 2×2×2 k-mesh, 6 steps) on 16 vCPUs (AMD EPYC).", "r²SCAN+rVV10 single point with band energies, 2 runs: 7 s (8 atoms, 60 k-points, bands at 126 k-points) and 38 s (96 atoms, 1 k-point, bands at 4 k-points) on 16 vCPUs (AMD EPYC).", "r²SCAN+rVV10 single point with band energies, 4 runs (8 atoms): from 7 s (12 k-points, bands at 4 k-points) to 10 s (60 k-points, bands at 32 k-points) on 4 vCPUs (AMD EPYC), summing to 34 s.", "The learned potential PET-MAD, relaxations of the shaken end members, with the choice of their supercell (96 atoms): 72 s on 4 vCPUs (AMD EPYC).", "HSE06 single point with band energies, 4 runs (8 atoms, bands at 4 k-points): from 19 s to 28 s (both of those: 12 k-points) on 16 vCPUs (AMD EPYC), summing to 89 s.", "icet and the learned potential PET-MAD, search for a special quasirandom structure, and its relaxation to start DFT from (96 atoms): 80 s on 4 vCPUs (AMD EPYC).", "r²SCAN+rVV10+SOC single point with band energies, 2 runs (8 atoms, 12 k-points, bands at 4 k-points): 12 to 19 s each on 4 vCPUs (AMD EPYC).", "r²SCAN+rVV10+SOC single point with band energies (96 atoms, 1 k-point, bands at 2 k-points): 3.2 min on 16 vCPUs (AMD EPYC).", "HSE06 single point with unfolded bands (96 atoms, 1 k-point, bands at 4 k-points): 45 min on 32 vCPUs (AMD EPYC).", "Together these used 27 vCPU-hours.", "Of these, the runs added for a random alloy's supercell (methods run: r²SCAN+rVV10, a learned potential, HSE06, r²SCAN+rVV10+SOC) used 27 vCPU-hours.", "A calculation may also rest on runs that weren't added for it.", "Its runs, timed or not, include those on its pure end members."]}}